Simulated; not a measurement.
{"material": "amorphous Ti₀.₈Tb₀.₂O₁.₁₆N₀.₅ on GaN", "family": "amorphous insulators on GaN and silicon carbide", "design": {"channel": "GaN", "host": "Ti", "guest": "Tb", "share": 0.2, "nitrogen": 0.3}, "what": "one periodic stack of amorphous Ti₀.₈Tb₀.₂O₁.₁₆N₀.₅ and GaN(0001), with two interfaces", "formula": "Ga120Tb8Ti32H18N142O52", "method": "Quenched from the melt with the learned potential PET-MAD, and partly relaxed in r²SCAN (our DFT code) with the channel's inner planes held. The barriers use this stack's line-up, HSE06 edges for the channel, and dielectric-dependent PBE0 edges for the vibrating glass. The channel is two mirrored halves, whose backs are capped with hydrogen and face each other across a gap.", "check_against_measurements": {"summary": "Barriers for holes were compared with 18 photoemission values from three groups, mostly of simple oxides on GaN. A change of insulator within one group's values was 0.63 eV off, against 1.03 eV for predicting no change, but among the metal oxides alone it was hardly better than predicting no change. Barriers for electrons failed the same check (1.6 eV off, no better than no change), and oxynitrides, the interface's own dipole and the other properties are unchecked.", "properties": {"barrier for holes": {"bar": "missed, with an error in a change of 0.63 eV, where 0.5 was allowed and predicting no change gives 1.03", "least_change_taken_as_resolved": "0.65 eV"}}, "failed": {"barrier for electrons": "an error in a change of 1.63 eV, against a bar of 0.50 and 1.60 for predicting no change"}}, "known_limit": "Against 12 measured cases on GaN and SiC, ten of this method's conduction edges were within about 0.8 eV, as often high as low. MgO's was about 3 eV too low, and that of an oxide of Al and Ti 1.5 eV too high. So a change in the barrier for electrons between insulators was no better than predicting none. Where our DFT code holds a lanthanide's 4f shell in the core, it uses pslibrary's PAW files with an added f projector. That projector was set by agreement with VASP, so a repeat in VASP isn't wholly independent.", "caveats": ["The learned potential treated Tb as Y. DFT has Tb with its 4f shell in the core, so the edges leave out any 4f levels.", "By our own rule, a cell is partly crystallised if its cations' strongest Bragg peak is over half a perfect crystal's. Glassy ones have 0.15 to 0.4 of it, and some lie between.", "The hybrid's gaps of these glasses can miss those of real films by about 2 eV either way. Silica's is 9.9 eV against a measured 8.9 (Afanas'ev and Stesmans, 2000), and MgO's barriers on GaN are 2.3 eV for holes and 0.1 for electrons, against a measured 1.2 and 2.8 (Supardan and colleagues, 2019)."], "against_photoemission": "This very pair wasn't compared. In the check's TiO₂ on GaN, the insulator's conduction edge over the channel's valence edge is 0.53 eV above one group's measured value, and the barrier for holes is 0.34 eV above one group's measured value. Nitrogen moves the valence edge, and this design may miss by another amount.", "quench_ps": 13.8, "partly_crystallised": false, "strongest_bragg_peak_of_the_cations": 0.363, "barriers_ev": {"electrons": 0.213, "holes": -0.156}, "r2scan_gap_at_one_k_point_ev": 1.876, "largest_force_left_ev_angstrom": 0.14, "structure_from_learned_potential": {"lattice_angstrom": [[9.567, 5.524, 0.0], [-9.567, 5.524, 0.0], [0.0, 0.0, 44.105]], "sites_fractional": [["Ga", 0.9953, 0.497, 0.6357], ["Ga", 0.1616, 0.832, 0.6344], ["Ga", 0.9909, 0.9954, 0.6388], ["Ga", 0.161, 0.3336, 0.6374], ["Ga", 0.3287, 0.6635, 0.6358], ["Ga", 0.3281, 0.1664, 0.6334], ["Ga", 0.4951, 0.4981, 0.6347], ["Ga", 0.6575, 0.8314, 0.6368], ["Ga", 0.4918, 0.9976, 0.6356], ["Ga", 0.663, 0.3332, 0.6344], ["Ga", 0.827, 0.6635, 0.6353], ["Ga", 0.8255, 0.1649, 0.6369], ["N", 0.1623, 0.6638, 0.6215], ["N", 0.3262, 0.9978, 0.6204], ["N", 0.1573, 0.1641, 0.6231], ["N", 0.3281, 0.4966, 0.6212], ["N", 0.4929, 0.8316, 0.6212], ["N", 0.4975, 0.3345, 0.6203], ["N", 0.6628, 0.6678, 0.6218], ["N", 0.826, 0.9979, 0.623], ["N", 0.6598, 0.1644, 0.6212], ["N", 0.8303, 0.4983, 0.6209], ["N", 0.994, 0.832, 0.6219], ["N", 0.993, 0.3296, 0.6219], ["Ga", 0.1664, 0.6661, 0.5772], ["Ga", 0.3329, 0.9995, 0.5766], ["Ga", 0.1644, 0.1662, 0.578], ["Ga", 0.3324, 0.4993, 0.5772], ["Ga", 0.4993, 0.8331, 0.5772], ["Ga", 0.5002, 0.3339, 0.5765], ["Ga", 0.6664, 0.6673, 0.5773], ["Ga", 0.8325, 0.9997, 0.5782], ["Ga", 0.6661, 0.1662, 0.5772], ["Ga", 0.8333, 0.4998, 0.5769], ["Ga", 0.9993, 0.8337, 0.5775], ["Ga", 0.999, 0.3325, 0.5776], ["N", 0.0, 0.5, 0.5628], ["N", 0.1667, 0.8333, 0.5628], ["N", 0.0, 0.0, 0.5628], ["N", 0.1667, 0.3333, 0.5628], ["N", 0.3333, 0.6667, 0.5628], ["N", 0.3333, 0.1667, 0.5628], ["N", 0.5, 0.5, 0.5628], ["N", 0.6667, 0.8333, 0.5628], ["N", 0.5, 0.0, 0.5628], ["N", 0.6667, 0.3333, 0.5628], ["N", 0.8333, 0.6667, 0.5628], ["N", 0.8333, 0.1667, 0.5628], ["Ga", 0.0, 0.5, 0.5184], ["Ga", 0.1667, 0.8333, 0.5184], ["Ga", 0.0, 0.0, 0.5184], ["Ga", 0.1667, 0.3333, 0.5184], ["Ga", 0.3333, 0.6667, 0.5184], ["Ga", 0.3333, 0.1667, 0.5184], ["Ga", 0.5, 0.5, 0.5184], ["Ga", 0.6667, 0.8333, 0.5184], ["Ga", 0.5, 0.0, 0.5184], ["Ga", 0.6667, 0.3333, 0.5184], ["Ga", 0.8333, 0.6667, 0.5184], ["Ga", 0.8333, 0.1667, 0.5184], ["N", 0.1667, 0.6667, 0.5039], ["N", 0.3333, 1.0, 0.5039], ["N", 0.1667, 0.1667, 0.5039], ["N", 0.3333, 0.5, 0.5039], ["N", 0.5, 0.8333, 0.5039], ["N", 0.5, 0.3333, 0.5039], ["N", 0.6667, 0.6667, 0.5039], ["N", 0.8333, 1.0, 0.5039], ["N", 0.6667, 0.1667, 0.5039], ["N", 0.8333, 0.5, 0.5039], ["N", 0.0, 0.8333, 0.5039], ["N", 1.0, 0.3333, 0.5039], ["Ga", 0.1667, 0.6667, 0.4595], ["Ga", 0.3333, 1.0, 0.4595], ["Ga", 0.1667, 0.1667, 0.4595], ["Ga", 0.3333, 0.5, 0.4595], ["Ga", 0.5, 0.8333, 0.4595], ["Ga", 0.5, 0.3333, 0.4595], ["Ga", 0.6667, 0.6667, 0.4595], ["Ga", 0.8333, 1.0, 0.4595], ["Ga", 0.6667, 0.1667, 0.4595], ["Ga", 0.8333, 0.5, 0.4595], ["Ga", 0.0, 0.8333, 0.4595], ["Ga", 1.0, 0.3333, 0.4595], ["N", 0.0, 0.5, 0.445], ["N", 0.1667, 0.8333, 0.445], ["N", 0.0, 0.0, 0.445], ["N", 0.1667, 0.3333, 0.445], ["N", 0.3333, 0.6667, 0.445], ["N", 0.3333, 0.1667, 0.445], ["N", 0.5, 0.5, 0.445], ["N", 0.6667, 0.8333, 0.445], ["N", 0.5, 0.0, 0.445], ["N", 0.6667, 0.3333, 0.445], ["N", 0.8333, 0.6667, 0.445], ["N", 0.8333, 0.1667, 0.445], ["Ga", 0.0, 0.5, 0.4006], ["Ga", 0.1667, 0.8333, 0.4006], ["Ga", 0.0, 0.0, 0.4006], ["Ga", 0.1667, 0.3333, 0.4006], ["Ga", 0.3333, 0.6667, 0.4006], ["Ga", 0.3333, 0.1667, 0.4006], ["Ga", 0.5, 0.5, 0.4006], ["Ga", 0.6667, 0.8333, 0.4006], ["Ga", 0.5, 0.0, 0.4006], ["Ga", 0.6667, 0.3333, 0.4006], ["Ga", 0.8333, 0.6667, 0.4006], ["Ga", 0.8333, 0.1667, 0.4006], ["N", 0.1667, 0.6667, 0.3861], ["N", 0.3333, 1.0, 0.3861], ["N", 0.1667, 0.1667, 0.3861], ["N", 0.3333, 0.5, 0.3861], ["N", 0.5, 0.8333, 0.3861], ["N", 0.5, 0.3333, 0.3861], ["N", 0.6667, 0.6667, 0.3861], ["N", 0.8333, 1.0, 0.3861], ["N", 0.6667, 0.1667, 0.3861], ["N", 0.8333, 0.5, 0.3861], ["N", 0.0, 0.8333, 0.3861], ["N", 1.0, 0.3333, 0.3861], ["H", 0.3333, 1.0, 0.363], ["H", 0.1667, 0.1667, 0.363], ["H", 0.3333, 0.5, 0.363], ["H", 0.5, 0.8333, 0.363], ["H", 0.6667, 0.6667, 0.363], ["H", 0.6667, 0.1667, 0.363], ["H", 0.8333, 0.5, 0.363], ["H", 0.0, 0.8333, 0.363], ["H", 1.0, 0.3333, 0.363], ["Ga", 0.0088, 0.5047, 0.0007], ["Ga", 0.1707, 0.8348, 0.997], ["Ga", 0.0078, 0.0056, 0.9991], ["Ga", 0.1714, 0.3398, 0.0018], ["Ga", 0.3433, 0.6707, 0.0005], ["Ga", 0.3387, 0.1715, 0.9989], ["Ga", 0.5088, 0.5052, 0.0015], ["Ga", 0.6717, 0.8381, 0.0], ["Ga", 0.5022, 0.0025, 0.0011], ["Ga", 0.6704, 0.3364, 0.0015], ["Ga", 0.8427, 0.6726, 0.9986], ["Ga", 0.8397, 0.1723, 0.0015], ["N", 0.174, 0.671, 0.0143], ["N", 0.3337, 0.0023, 0.014], ["N", 0.1713, 0.1714, 0.0141], ["N", 0.341, 0.5037, 0.0153], ["N", 0.5072, 0.8384, 0.0152], ["N", 0.5048, 0.3361, 0.0149], ["N", 0.6772, 0.6742, 0.015], ["N", 0.8404, 0.0047, 0.0137], ["N", 0.67, 0.1684, 0.015], ["N", 0.8394, 0.5047, 0.0138], ["N", 0.0074, 0.8389, 0.0138], ["N", 0.0043, 0.338, 0.0159], ["Ga", 0.1678, 0.6679, 0.0585], ["Ga", 0.3324, 0.9998, 0.0583], ["Ga", 0.1673, 0.1668, 0.0586], ["Ga", 0.3346, 0.5008, 0.0593], ["Ga", 0.501, 0.8339, 0.0592], ["Ga", 0.5001, 0.3332, 0.059], ["Ga", 0.6687, 0.6681, 0.0589], ["Ga", 0.8345, 0.0002, 0.0586], ["Ga", 0.6667, 0.1665, 0.0592], ["Ga", 0.8343, 0.5013, 0.0586], ["Ga", 0.0014, 0.8341, 0.0582], ["Ga", 0.0006, 0.3342, 0.0596], ["N", 0.0, 0.5, 0.0734], ["N", 0.1667, 0.8333, 0.0734], ["N", 0.0, 0.0, 0.0734], ["N", 0.1667, 0.3333, 0.0734], ["N", 0.3333, 0.6667, 0.0734], ["N", 0.3333, 0.1667, 0.0734], ["N", 0.5, 0.5, 0.0734], ["N", 0.6667, 0.8333, 0.0734], ["N", 0.5, 0.0, 0.0734], ["N", 0.6667, 0.3333, 0.0734], ["N", 0.8333, 0.6667, 0.0734], ["N", 0.8333, 0.1667, 0.0734], ["Ga", 0.0, 0.5, 0.1178], ["Ga", 0.1667, 0.8333, 0.1178], ["Ga", 0.0, 0.0, 0.1178], ["Ga", 0.1667, 0.3333, 0.1178], ["Ga", 0.3333, 0.6667, 0.1178], ["Ga", 0.3333, 0.1667, 0.1178], ["Ga", 0.5, 0.5, 0.1178], ["Ga", 0.6667, 0.8333, 0.1178], ["Ga", 0.5, 0.0, 0.1178], ["Ga", 0.6667, 0.3333, 0.1178], ["Ga", 0.8333, 0.6667, 0.1178], ["Ga", 0.8333, 0.1667, 0.1178], ["N", 0.1667, 0.6667, 0.1323], ["N", 0.3333, 1.0, 0.1323], ["N", 0.1667, 0.1667, 0.1323], ["N", 0.3333, 0.5, 0.1323], ["N", 0.5, 0.8333, 0.1323], ["N", 0.5, 0.3333, 0.1323], ["N", 0.6667, 0.6667, 0.1323], ["N", 0.8333, 1.0, 0.1323], ["N", 0.6667, 0.1667, 0.1323], ["N", 0.8333, 0.5, 0.1323], ["N", 0.0, 0.8333, 0.1323], ["N", 1.0, 0.3333, 0.1323], ["Ga", 0.1667, 0.6667, 0.1767], ["Ga", 0.3333, 1.0, 0.1767], ["Ga", 0.1667, 0.1667, 0.1767], ["Ga", 0.3333, 0.5, 0.1767], ["Ga", 0.5, 0.8333, 0.1767], ["Ga", 0.5, 0.3333, 0.1767], ["Ga", 0.6667, 0.6667, 0.1767], ["Ga", 0.8333, 1.0, 0.1767], ["Ga", 0.6667, 0.1667, 0.1767], ["Ga", 0.8333, 0.5, 0.1767], ["Ga", 0.0, 0.8333, 0.1767], ["Ga", 1.0, 0.3333, 0.1767], ["N", 0.0, 0.5, 0.1912], ["N", 0.1667, 0.8333, 0.1912], ["N", 0.0, 0.0, 0.1912], ["N", 0.1667, 0.3333, 0.1912], ["N", 0.3333, 0.6667, 0.1912], ["N", 0.3333, 0.1667, 0.1912], ["N", 0.5, 0.5, 0.1912], ["N", 0.6667, 0.8333, 0.1912], ["N", 0.5, 0.0, 0.1912], ["N", 0.6667, 0.3333, 0.1912], ["N", 0.8333, 0.6667, 0.1912], ["N", 0.8333, 0.1667, 0.1912], ["Ga", 0.0, 0.5, 0.2355], ["Ga", 0.1667, 0.8333, 0.2355], ["Ga", 0.0, 0.0, 0.2355], ["Ga", 0.1667, 0.3333, 0.2355], ["Ga", 0.3333, 0.6667, 0.2355], ["Ga", 0.3333, 0.1667, 0.2355], ["Ga", 0.5, 0.5, 0.2355], ["Ga", 0.6667, 0.8333, 0.2355], ["Ga", 0.5, 0.0, 0.2355], ["Ga", 0.6667, 0.3333, 0.2355], ["Ga", 0.8333, 0.6667, 0.2355], ["Ga", 0.8333, 0.1667, 0.2355], ["N", 0.1667, 0.6667, 0.2501], ["N", 0.3333, 1.0, 0.2501], ["N", 0.1667, 0.1667, 0.2501], ["N", 0.3333, 0.5, 0.2501], ["N", 0.5, 0.8333, 0.2501], ["N", 0.5, 0.3333, 0.2501], ["N", 0.6667, 0.6667, 0.2501], ["N", 0.8333, 1.0, 0.2501], ["N", 0.6667, 0.1667, 0.2501], ["N", 0.8333, 0.5, 0.2501], ["N", 0.0, 0.8333, 0.2501], ["N", 1.0, 0.3333, 0.2501], ["H", 0.3333, 1.0, 0.2732], ["H", 0.1667, 0.1667, 0.2732], ["H", 0.3333, 0.5, 0.2732], ["H", 0.5, 0.8333, 0.2732], ["H", 0.6667, 0.6667, 0.2732], ["H", 0.6667, 0.1667, 0.2732], ["H", 0.8333, 0.5, 0.2732], ["H", 0.0, 0.8333, 0.2732], ["H", 1.0, 0.3333, 0.2732], ["Ti", 0.8273, 0.332, 0.94], ["Ti", 0.1392, 0.5666, 0.823], ["O", 0.8209, 0.4919, 0.7232], ["O", 0.1507, 0.8132, 0.6769], ["Ti", 0.3442, 0.8272, 0.939], ["O", 0.6596, 0.3343, 0.6773], ["O", 0.9992, 0.4638, 0.7922], ["O", 0.049, 0.4149, 0.8518], ["Ti", 0.2545, 0.7916, 0.8766], ["Ti", 0.6632, 0.497, 0.7076], ["Ti", 0.2989, 0.1048, 0.8566], ["O", 0.7737, 0.1238, 0.7814], ["Ti", 0.5458, 0.9906, 0.8593], ["Tb", 0.4601, 0.4393, 0.8743], ["Ti", 0.1524, 0.4871, 0.7043], ["N", 0.1663, 0.6826, 0.7257], ["N", 0.1, 0.7131, 0.838], ["O", 0.03, 0.019, 0.9554], ["Ti", 0.6369, 0.9862, 0.705], ["O", 0.6094, 0.6226, 0.9027], ["O", 0.3294, 0.7038, 0.8521], ["O", 0.171, 0.3594, 0.9601], ["N", 0.1605, 0.8161, 0.953], ["O", 0.2904, 0.5222, 0.8118], ["Ti", 0.4424, 0.1715, 0.7609], ["O", 0.7009, 0.4985, 0.8408], ["N", 0.6941, 0.9367, 0.8731], ["N", 0.2024, 0.6483, 0.9103], ["O", 0.9917, 0.4983, 0.6787], ["N", 0.4175, 0.919, 0.9007], ["O", 0.3154, 0.4421, 0.9099], ["O", 0.4805, 0.9917, 0.9594], ["Ti", 0.4838, 0.6425, 0.7], ["O", 0.1291, 0.8879, 0.7817], ["O", 0.0085, 0.4924, 0.958], ["N", 0.2472, 0.7205, 0.7905], ["N", 0.464, 0.8549, 0.7284], ["N", 0.0574, 0.7883, 0.8961], ["N", 0.1321, 0.9845, 0.8371], ["Ti", 0.247, 0.8788, 0.8093], ["O", 0.5521, 0.5101, 0.7941], ["Ti", 0.7791, 0.9627, 0.8304], ["Tb", 0.0794, 0.0614, 0.7899], ["Ti", 0.7263, 0.6805, 0.8106], ["N", 0.7825, 0.8684, 0.7931], ["N", 0.5802, 0.9226, 0.8181], ["O", 0.3495, 0.1923, 0.9576], ["Ti", 0.6606, 0.9006, 0.7697], ["N", 0.6492, 0.1706, 0.8426], ["O", 0.6133, 0.8185, 0.6787], ["Ti", 0.6843, 0.682, 0.9415], ["Ti", 0.0, 0.8562, 0.9341], ["N", 0.7443, 0.9392, 0.7312], ["O", 0.8238, 0.6345, 0.677], ["Ti", 0.3234, 0.8798, 0.7053], ["O", 0.9599, 0.7696, 0.727], ["O", 0.6237, 0.6196, 0.7251], ["O", 0.3575, 0.0415, 0.726], ["Ti", 0.9098, 0.916, 0.7185], ["Ti", 0.5808, 0.3784, 0.8121], ["Tb", 0.4871, 0.1607, 0.9261], ["Ti", 0.4891, 0.1791, 0.6957], ["O", 0.3204, 0.2156, 0.7771], ["N", 0.833, 0.8078, 0.8457], ["O", 0.3599, 0.1834, 0.6741], ["N", 0.3614, 0.677, 0.9576], ["O", 0.4948, 0.7177, 0.7772], ["N", 0.9747, 0.3528, 0.7306], ["O", 0.7982, 0.1639, 0.6786], ["Ti", 0.244, 0.5214, 0.9353], ["O", 0.9534, 0.1195, 0.831], ["O", 0.6791, 0.3214, 0.9591], ["N", 0.8633, 0.6987, 0.9544], ["N", 0.3181, 0.5414, 0.7313], ["O", 0.6597, 0.1659, 0.723], ["O", 0.0298, 0.0392, 0.7424], ["Ti", 0.0439, 0.639, 0.926], ["O", 0.8416, 0.6455, 0.7924], ["O", 0.2918, 0.1221, 0.8978], ["O", 0.727, 0.2001, 0.9097], ["O", 0.8436, 0.8566, 0.9106], ["Tb", 0.7978, 0.0361, 0.9221], ["N", 0.4725, 0.9966, 0.6784], ["Ti", 0.0594, 0.2567, 0.861], ["O", 0.6868, 0.8427, 0.9574], ["Tb", 0.3402, 0.4295, 0.7728], ["O", 0.5566, 0.6589, 0.8435], ["O", 0.8519, 0.1917, 0.9595], ["O", 0.4253, 0.0212, 0.7857], ["Tb", 0.1978, 0.2162, 0.9284], ["O", 0.5686, 0.3377, 0.8946], ["Ti", 0.327, 0.705, 0.7514], ["Ti", 0.9936, 0.6702, 0.6981], ["O", 0.1019, 0.2773, 0.7789], ["O", 0.8884, 0.476, 0.9093], ["Ti", 0.8188, 0.3133, 0.7059], ["O", 0.5076, 0.5158, 0.677], ["N", 0.6144, 0.2761, 0.7829], ["O", 0.002, 0.1848, 0.8998], ["O", 0.5545, 0.5361, 0.9612], ["Tb", 0.0166, 0.6645, 0.7669], ["Ti", 0.4433, 0.705, 0.8204], ["Ti", 0.6179, 0.1205, 0.8018], ["O", 0.9587, 0.9675, 0.6798], ["Tb", 0.7502, 0.3667, 0.872], ["O", 0.1512, 0.3642, 0.6782], ["Ti", 0.9545, 0.297, 0.771], ["Ti", 0.0123, 0.811, 0.8546], ["N", 0.3597, 0.9707, 0.8481], ["Ti", 0.7119, 0.7787, 0.8778], ["O", 0.3276, 0.6439, 0.6778], ["O", 0.4342, 0.2717, 0.837], ["O", 0.5201, 0.3212, 0.7265], ["O", 0.2277, 0.2801, 0.859]]}, "structure_after_r2scan": {"lattice_angstrom": [[9.567, 5.524, 0.0], [-9.567, 5.524, 0.0], [0.0, 0.0, 44.105]], "sites_fractional": [["Ga", 0.9974, 0.4968, 0.6358], ["Ga", 0.1641, 0.8317, 0.6345], ["Ga", 0.9928, 0.9942, 0.6387], ["Ga", 0.163, 0.3325, 0.6371], ["Ga", 0.3302, 0.6632, 0.6363], ["Ga", 0.3303, 0.1658, 0.6338], ["Ga", 0.4958, 0.4977, 0.6346], ["Ga", 0.6597, 0.8301, 0.6366], ["Ga", 0.4951, 0.9973, 0.6353], ["Ga", 0.6646, 0.3324, 0.6347], ["Ga", 0.828, 0.6618, 0.6363], ["Ga", 0.8275, 0.1634, 0.6368], ["N", 0.1639, 0.6635, 0.6215], ["N", 0.3286, 0.9977, 0.6205], ["N", 0.1595, 0.1632, 0.6231], ["N", 0.3293, 0.4966, 0.6211], ["N", 0.4949, 0.8304, 0.6211], ["N", 0.4991, 0.3339, 0.6205], ["N", 0.6647, 0.6666, 0.6218], ["N", 0.8282, 0.9968, 0.6227], ["N", 0.6626, 0.1647, 0.6211], ["N", 0.832, 0.4977, 0.6211], ["N", 0.9953, 0.8299, 0.6222], ["N", 0.9949, 0.3293, 0.622], ["Ga", 0.1667, 0.6661, 0.5773], ["Ga", 0.3331, 0.9995, 0.5767], ["Ga", 0.1648, 0.1662, 0.578], ["Ga", 0.3326, 0.4996, 0.5772], ["Ga", 0.4994, 0.8329, 0.5773], ["Ga", 0.5005, 0.3339, 0.5767], ["Ga", 0.6669, 0.6673, 0.5774], ["Ga", 0.8327, 0.9996, 0.5781], ["Ga", 0.6664, 0.1664, 0.5772], ["Ga", 0.8335, 0.4999, 0.5771], ["Ga", 0.9991, 0.8332, 0.5777], ["Ga", 0.9992, 0.3327, 0.5777], ["N", 0.0, 0.5, 0.5628], ["N", 0.1667, 0.8333, 0.5628], ["N", 0.0, 0.0, 0.5628], ["N", 0.1667, 0.3333, 0.5628], ["N", 0.3333, 0.6667, 0.5628], ["N", 0.3333, 0.1667, 0.5628], ["N", 0.5, 0.5, 0.5628], ["N", 0.6667, 0.8333, 0.5628], ["N", 0.5, 0.0, 0.5628], ["N", 0.6667, 0.3333, 0.5628], ["N", 0.8333, 0.6667, 0.5628], ["N", 0.8333, 0.1667, 0.5628], ["Ga", 0.0, 0.5, 0.5184], ["Ga", 0.1667, 0.8333, 0.5184], ["Ga", 0.0, 0.0, 0.5184], ["Ga", 0.1667, 0.3333, 0.5184], ["Ga", 0.3333, 0.6667, 0.5184], ["Ga", 0.3333, 0.1667, 0.5184], ["Ga", 0.5, 0.5, 0.5184], ["Ga", 0.6667, 0.8333, 0.5184], ["Ga", 0.5, 0.0, 0.5184], ["Ga", 0.6667, 0.3333, 0.5184], ["Ga", 0.8333, 0.6667, 0.5184], ["Ga", 0.8333, 0.1667, 0.5184], ["N", 0.1667, 0.6667, 0.5039], ["N", 0.3333, 1.0, 0.5039], ["N", 0.1667, 0.1667, 0.5039], ["N", 0.3333, 0.5, 0.5039], ["N", 0.5, 0.8333, 0.5039], ["N", 0.5, 0.3333, 0.5039], ["N", 0.6667, 0.6667, 0.5039], ["N", 0.8333, 1.0, 0.5039], ["N", 0.6667, 0.1667, 0.5039], ["N", 0.8333, 0.5, 0.5039], ["N", 0.0, 0.8333, 0.5039], ["N", 1.0, 0.3333, 0.5039], ["Ga", 0.1667, 0.6667, 0.4595], ["Ga", 0.3333, 1.0, 0.4595], ["Ga", 0.1667, 0.1667, 0.4595], ["Ga", 0.3333, 0.5, 0.4595], ["Ga", 0.5, 0.8333, 0.4595], ["Ga", 0.5, 0.3333, 0.4595], ["Ga", 0.6667, 0.6667, 0.4595], ["Ga", 0.8333, 1.0, 0.4595], ["Ga", 0.6667, 0.1667, 0.4595], ["Ga", 0.8333, 0.5, 0.4595], ["Ga", 0.0, 0.8333, 0.4595], ["Ga", 1.0, 0.3333, 0.4595], ["N", 0.0, 0.5, 0.445], ["N", 0.1667, 0.8333, 0.445], ["N", 0.0, 0.0, 0.445], ["N", 0.1667, 0.3333, 0.445], ["N", 0.3333, 0.6667, 0.445], ["N", 0.3333, 0.1667, 0.445], ["N", 0.5, 0.5, 0.445], ["N", 0.6667, 0.8333, 0.445], ["N", 0.5, 0.0, 0.445], ["N", 0.6667, 0.3333, 0.445], ["N", 0.8333, 0.6667, 0.445], ["N", 0.8333, 0.1667, 0.445], ["Ga", 0.0, 0.5, 0.4006], ["Ga", 0.1667, 0.8333, 0.4006], ["Ga", 0.0, 0.0, 0.4006], ["Ga", 0.1667, 0.3333, 0.4006], ["Ga", 0.3333, 0.6667, 0.4006], ["Ga", 0.3333, 0.1667, 0.4006], ["Ga", 0.5, 0.5, 0.4006], ["Ga", 0.6667, 0.8333, 0.4006], ["Ga", 0.5, 0.0, 0.4006], ["Ga", 0.6667, 0.3333, 0.4006], ["Ga", 0.8333, 0.6667, 0.4006], ["Ga", 0.8333, 0.1667, 0.4006], ["N", 0.1667, 0.6667, 0.3861], ["N", 0.3333, 1.0, 0.3861], ["N", 0.1667, 0.1667, 0.3861], ["N", 0.3333, 0.5, 0.3861], ["N", 0.5, 0.8333, 0.3861], ["N", 0.5, 0.3333, 0.3861], ["N", 0.6667, 0.6667, 0.3861], ["N", 0.8333, 1.0, 0.3861], ["N", 0.6667, 0.1667, 0.3861], ["N", 0.8333, 0.5, 0.3861], ["N", 0.0, 0.8333, 0.3861], ["N", 1.0, 0.3333, 0.3861], ["H", 0.3333, 1.0, 0.363], ["H", 0.1667, 0.1667, 0.363], ["H", 0.3333, 0.5, 0.363], ["H", 0.5, 0.8333, 0.363], ["H", 0.6667, 0.6667, 0.363], ["H", 0.6667, 0.1667, 0.363], ["H", 0.8333, 0.5, 0.363], ["H", 0.0, 0.8333, 0.363], ["H", 1.0, 0.3333, 0.363], ["Ga", 0.0053, 0.5026, 0.0011], ["Ga", 0.1685, 0.8326, 0.9968], ["Ga", 0.007, 0.0044, 0.9986], ["Ga", 0.1695, 0.338, 0.0011], ["Ga", 0.3414, 0.6685, 0.0006], ["Ga", 0.3368, 0.1707, 0.9989], ["Ga", 0.5071, 0.5035, 0.0016], ["Ga", 0.6703, 0.8364, 0.0], ["Ga", 0.4997, 0.0001, 0.0014], ["Ga", 0.6682, 0.3345, 0.0016], ["Ga", 0.8408, 0.6709, 0.9988], ["Ga", 0.8378, 0.1704, 0.0017], ["N", 0.1722, 0.6692, 0.0143], ["N", 0.3317, 0.0009, 0.014], ["N", 0.1697, 0.1705, 0.014], ["N", 0.339, 0.5015, 0.0152], ["N", 0.5058, 0.8366, 0.0152], ["N", 0.5031, 0.3348, 0.0151], ["N", 0.6753, 0.6728, 0.0151], ["N", 0.8395, 0.0032, 0.0136], ["N", 0.6683, 0.1667, 0.0151], ["N", 0.8368, 0.503, 0.0142], ["N", 0.0061, 0.8378, 0.0137], ["N", 0.0032, 0.3364, 0.0157], ["Ga", 0.1676, 0.6679, 0.0585], ["Ga", 0.332, 0.9997, 0.0582], ["Ga", 0.167, 0.1668, 0.0584], ["Ga", 0.3341, 0.5003, 0.0591], ["Ga", 0.5009, 0.8337, 0.0591], ["Ga", 0.4998, 0.3331, 0.059], ["Ga", 0.6685, 0.668, 0.0588], ["Ga", 0.8345, 1.0, 0.0584], ["Ga", 0.6665, 0.1663, 0.0592], ["Ga", 0.8338, 0.5011, 0.0587], ["Ga", 0.0012, 0.834, 0.0581], ["Ga", 0.0007, 0.334, 0.0594], ["N", 0.0, 0.5, 0.0734], ["N", 0.1667, 0.8333, 0.0734], ["N", 0.0, 0.0, 0.0734], ["N", 0.1667, 0.3333, 0.0734], ["N", 0.3333, 0.6667, 0.0734], ["N", 0.3333, 0.1667, 0.0734], ["N", 0.5, 0.5, 0.0734], ["N", 0.6667, 0.8333, 0.0734], ["N", 0.5, 0.0, 0.0734], ["N", 0.6667, 0.3333, 0.0734], ["N", 0.8333, 0.6667, 0.0734], ["N", 0.8333, 0.1667, 0.0734], ["Ga", 0.0, 0.5, 0.1178], ["Ga", 0.1667, 0.8333, 0.1178], ["Ga", 0.0, 0.0, 0.1178], ["Ga", 0.1667, 0.3333, 0.1178], ["Ga", 0.3333, 0.6667, 0.1178], ["Ga", 0.3333, 0.1667, 0.1178], ["Ga", 0.5, 0.5, 0.1178], ["Ga", 0.6667, 0.8333, 0.1178], ["Ga", 0.5, 0.0, 0.1178], ["Ga", 0.6667, 0.3333, 0.1178], ["Ga", 0.8333, 0.6667, 0.1178], ["Ga", 0.8333, 0.1667, 0.1178], ["N", 0.1667, 0.6667, 0.1323], ["N", 0.3333, 1.0, 0.1323], ["N", 0.1667, 0.1667, 0.1323], ["N", 0.3333, 0.5, 0.1323], ["N", 0.5, 0.8333, 0.1323], ["N", 0.5, 0.3333, 0.1323], ["N", 0.6667, 0.6667, 0.1323], ["N", 0.8333, 1.0, 0.1323], ["N", 0.6667, 0.1667, 0.1323], ["N", 0.8333, 0.5, 0.1323], ["N", 0.0, 0.8333, 0.1323], ["N", 1.0, 0.3333, 0.1323], ["Ga", 0.1667, 0.6667, 0.1767], ["Ga", 0.3333, 1.0, 0.1767], ["Ga", 0.1667, 0.1667, 0.1767], ["Ga", 0.3333, 0.5, 0.1767], ["Ga", 0.5, 0.8333, 0.1767], ["Ga", 0.5, 0.3333, 0.1767], ["Ga", 0.6667, 0.6667, 0.1767], ["Ga", 0.8333, 1.0, 0.1767], ["Ga", 0.6667, 0.1667, 0.1767], ["Ga", 0.8333, 0.5, 0.1767], ["Ga", 0.0, 0.8333, 0.1767], ["Ga", 1.0, 0.3333, 0.1767], ["N", 0.0, 0.5, 0.1912], ["N", 0.1667, 0.8333, 0.1912], ["N", 0.0, 0.0, 0.1912], ["N", 0.1667, 0.3333, 0.1912], ["N", 0.3333, 0.6667, 0.1912], ["N", 0.3333, 0.1667, 0.1912], ["N", 0.5, 0.5, 0.1912], ["N", 0.6667, 0.8333, 0.1912], ["N", 0.5, 0.0, 0.1912], ["N", 0.6667, 0.3333, 0.1912], ["N", 0.8333, 0.6667, 0.1912], ["N", 0.8333, 0.1667, 0.1912], ["Ga", 0.0, 0.5, 0.2355], ["Ga", 0.1667, 0.8333, 0.2355], ["Ga", 0.0, 0.0, 0.2355], ["Ga", 0.1667, 0.3333, 0.2355], ["Ga", 0.3333, 0.6667, 0.2355], ["Ga", 0.3333, 0.1667, 0.2355], ["Ga", 0.5, 0.5, 0.2355], ["Ga", 0.6667, 0.8333, 0.2355], ["Ga", 0.5, 0.0, 0.2355], ["Ga", 0.6667, 0.3333, 0.2355], ["Ga", 0.8333, 0.6667, 0.2355], ["Ga", 0.8333, 0.1667, 0.2355], ["N", 0.1667, 0.6667, 0.2501], ["N", 0.3333, 1.0, 0.2501], ["N", 0.1667, 0.1667, 0.2501], ["N", 0.3333, 0.5, 0.2501], ["N", 0.5, 0.8333, 0.2501], ["N", 0.5, 0.3333, 0.2501], ["N", 0.6667, 0.6667, 0.2501], ["N", 0.8333, 1.0, 0.2501], ["N", 0.6667, 0.1667, 0.2501], ["N", 0.8333, 0.5, 0.2501], ["N", 0.0, 0.8333, 0.2501], ["N", 1.0, 0.3333, 0.2501], ["H", 0.3333, 1.0, 0.2732], ["H", 0.1667, 0.1667, 0.2732], ["H", 0.3333, 0.5, 0.2732], ["H", 0.5, 0.8333, 0.2732], ["H", 0.6667, 0.6667, 0.2732], ["H", 0.6667, 0.1667, 0.2732], ["H", 0.8333, 0.5, 0.2732], ["H", 0.0, 0.8333, 0.2732], ["H", 1.0, 0.3333, 0.2732], ["Ti", 0.8189, 0.3244, 0.9403], ["Ti", 0.1408, 0.5557, 0.8234], ["O", 0.8248, 0.4838, 0.724], ["O", 0.1618, 0.8157, 0.6769], ["Ti", 0.3394, 0.8185, 0.9391], ["O", 0.6629, 0.3316, 0.6776], ["O", 0.9988, 0.4519, 0.7925], ["O", 0.0596, 0.4035, 0.8517], ["Ti", 0.2526, 0.7741, 0.8764], ["Ti", 0.6817, 0.5028, 0.7061], ["Ti", 0.295, 0.0906, 0.8586], ["O", 0.7744, 0.1132, 0.782], ["Ti", 0.5442, 0.9786, 0.8597], ["Tb", 0.4576, 0.4385, 0.8724], ["Ti", 0.1607, 0.4862, 0.7037], ["N", 0.1663, 0.6778, 0.7257], ["N", 0.0984, 0.6984, 0.8378], ["O", 0.0302, 0.0141, 0.9552], ["Ti", 0.6514, 0.9871, 0.7042], ["O", 0.6133, 0.616, 0.9023], ["O", 0.3239, 0.6848, 0.8519], ["O", 0.1684, 0.3542, 0.9593], ["N", 0.1549, 0.8087, 0.9528], ["O", 0.294, 0.5088, 0.8111], ["Ti", 0.4423, 0.1626, 0.7604], ["O", 0.6858, 0.4849, 0.8415], ["N", 0.6944, 0.9281, 0.8727], ["N", 0.1948, 0.6359, 0.9107], ["O", 0.9982, 0.4989, 0.6787], ["N", 0.4165, 0.9009, 0.9007], ["O", 0.3228, 0.4427, 0.9103], ["O", 0.4728, 0.9816, 0.96], ["Ti", 0.4945, 0.6423, 0.7003], ["O", 0.1269, 0.8744, 0.7826], ["O", 0.9938, 0.4863, 0.9589], ["N", 0.2517, 0.7107, 0.7911], ["N", 0.4736, 0.8506, 0.7285], ["N", 0.0484, 0.7728, 0.8958], ["N", 0.1315, 0.9738, 0.838], ["Ti", 0.2525, 0.8711, 0.8091], ["O", 0.5469, 0.5007, 0.7937], ["Ti", 0.7763, 0.9547, 0.8307], ["Tb", 0.0762, 0.0482, 0.7903], ["Ti", 0.7227, 0.6714, 0.8103], ["N", 0.7836, 0.8607, 0.7929], ["N", 0.5771, 0.913, 0.8188], ["O", 0.3456, 0.1901, 0.9577], ["Ti", 0.6664, 0.8964, 0.7691], ["N", 0.6477, 0.1584, 0.8433], ["O", 0.6208, 0.8178, 0.6785], ["Ti", 0.6814, 0.6764, 0.9416], ["Ti", 0.0002, 0.8501, 0.9345], ["N", 0.7528, 0.9362, 0.7309], ["O", 0.8186, 0.6269, 0.6777], ["Ti", 0.3386, 0.876, 0.7036], ["O", 0.961, 0.7613, 0.7269], ["O", 0.6261, 0.6167, 0.7243], ["O", 0.3646, 0.0313, 0.7257], ["Ti", 0.9181, 0.9104, 0.7181], ["Ti", 0.5697, 0.366, 0.812], ["Tb", 0.4787, 0.1477, 0.927], ["Ti", 0.4912, 0.1778, 0.6964], ["O", 0.3184, 0.2033, 0.7768], ["N", 0.8325, 0.7958, 0.8452], ["O", 0.3613, 0.179, 0.6744], ["N", 0.3598, 0.6723, 0.9578], ["O", 0.4979, 0.7136, 0.7768], ["N", 0.9818, 0.3501, 0.7303], ["O", 0.8023, 0.1574, 0.6786], ["Ti", 0.2466, 0.5163, 0.9351], ["O", 0.9542, 0.1084, 0.8318], ["O", 0.6716, 0.3158, 0.9594], ["N", 0.8589, 0.6942, 0.9548], ["N", 0.3239, 0.5416, 0.7307], ["O", 0.6708, 0.1629, 0.7234], ["O", 0.0402, 0.0335, 0.7416], ["Ti", 0.0366, 0.628, 0.9258], ["O", 0.8345, 0.6294, 0.7928], ["O", 0.2758, 0.0841, 0.9], ["O", 0.7124, 0.1893, 0.9106], ["O", 0.8459, 0.854, 0.9105], ["Tb", 0.7906, 0.0279, 0.9226], ["N", 0.4843, 0.9969, 0.6781], ["Ti", 0.0564, 0.2421, 0.8622], ["O", 0.6854, 0.838, 0.9575], ["Tb", 0.3376, 0.4165, 0.7711], ["O", 0.5586, 0.6553, 0.8428], ["O", 0.8457, 0.1863, 0.9597], ["O", 0.4247, 0.0101, 0.7861], ["Tb", 0.1983, 0.211, 0.9258], ["O", 0.548, 0.3213, 0.894], ["Ti", 0.3361, 0.7027, 0.7519], ["Ti", 0.0199, 0.6722, 0.7001], ["O", 0.0998, 0.2657, 0.7789], ["O", 0.8816, 0.4644, 0.909], ["Ti", 0.8242, 0.3107, 0.7065], ["O", 0.5048, 0.5133, 0.6765], ["N", 0.6118, 0.2658, 0.7838], ["O", 0.9929, 0.1807, 0.9006], ["O", 0.5506, 0.5317, 0.9613], ["Tb", 0.0128, 0.6516, 0.768], ["Ti", 0.4414, 0.6929, 0.8196], ["Ti", 0.6175, 0.1117, 0.8022], ["O", 0.9613, 0.9614, 0.6793], ["Tb", 0.7353, 0.3546, 0.8727], ["O", 0.1593, 0.3629, 0.678], ["Ti", 0.9554, 0.2885, 0.7707], ["Ti", 0.0109, 0.7981, 0.8544], ["N", 0.3559, 0.9553, 0.849], ["Ti", 0.718, 0.773, 0.878], ["O", 0.3282, 0.651, 0.6783], ["O", 0.4217, 0.2584, 0.8365], ["O", 0.5196, 0.3089, 0.7274], ["O", 0.2232, 0.2564, 0.8665]]}, "definitions": "The barrier for holes is the channel's valence edge less the insulator's, and that for electrons is the insulator's conduction edge less the channel's. By our own rule, the glass's valence edge passes over one filled level for every 20 anions, which in oxides usually puts it 0.2 to 0.7 eV under the highest, and with nitrogen can put it further. Its conduction edge passes over up to as many empty levels that are spread over fewer than ten atoms.", "run_times": ["r²SCAN and HSE06 on the channel's crystal in our DFT code (4 atoms): 11 s on 16 vCPUs (Intel Xeon).", "melt, quench and vibrations of the glass with PET-MAD, 6 runs (106 atoms): 1,986 to 2,286 s each on 4 vCPUs (AMD EPYC).", "r²SCAN relaxation of the glass in our DFT code, 6 runs (106 atoms): 221 to 423 s each on 16 vCPUs (Intel Xeon).", "levels of the glass in our DFT code, once with HSE06 and twice with dielectric-dependent PBE0, 6 runs (106 atoms): 435 to 721 s each on 16 vCPUs (Intel Xeon).", "melt and quench of the insulator on the channel with PET-MAD, 10 runs (282 atoms): 935 to 2,429 s each on 16 vCPUs (AMD EPYC, Intel Xeon).", "r²SCAN relaxation of the stack in our DFT code, 10 runs (372 atoms): 418 to 1,130 s each on 16 vCPUs (Intel Xeon)."]}